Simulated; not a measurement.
{"material": "amorphous Hf₇₇Nb₂₃ oxide", "family": "optical oxide films and glasses", "design": {"base": "Hf", "second": "Nb", "second_percent": 23, "third": null, "third_percent": 0, "fourth": null, "fourth_percent": 0}, "nominal_atomic_percent": {"Hf": 24.72, "Nb": 7.38, "O": 67.9}, "method": "One cell of this glass, which learned potentials quenched from the melt and DFT then relaxed. One cell's values scatter about the glass's. Springs kept the hot anions from pairing. So fast a quench leaves more disorder than a real glass has, and the composition may really crystallise or unmix. VASP then calculated the cells in r²SCAN+rVV10 at one k-point, without spin. A cell counts as relaxed if no force is over 0.15 eV/Å. A learned potential proposes how the ions follow a strain or a field, and directions in which it slides are pinned. That can leave one cell's modulus a fifth too high. The moduli are Voigt's averages, an upper bound. Neighbours are counted within 1.32 times the cation's usual distance to its three nearest anions, and their means are over the cations. The mean bond length averages each kind of bond's median. The formation energy is from the elements' crystals and molecules, whose runs had their own cutoff and k-meshes, with no correction. The electrons' responses are plain r²SCAN's. The spectrum is of independent electrons on a finer mesh, with the empty bands raised by HSE06's shift. Tauc's line is fitted where α is 30,000 to 200,000 per cm, and no gap is given where it ends well below the cells' lowest transitions. The index is at 633 nm, from ε∞ in a finite field, with that spectrum's dispersion.", "check_against_measurements": {"summary": "Against measurements on dense films and bulk glasses of oxides and oxynitrides, this method's mean error, and its root-mean-square error in a change, were: density 1% low and 5% (45 cases); Young's modulus 18% low and 21% (29 cases); index 1% high and 3% (34 cases); dielectric constant κ 3% low and 37% (76 cases); Tauc gap 13% low and 23% (31 cases, and 1 with no value). Over amorphous materials of all sorts, they were 1% high and 2% for 50 bond lengths, and 1% high and 13% for 53 coordination numbers. No formation energy or thermal conductivity was compared.", "properties": {"density": {"bar": "met", "least_change_taken_as_resolved": "12%"}, "Young's modulus": {"bar": "missed, with an error in a change of 21% (23% among films), against a bar of 11% and 64% for predicting no change", "least_change_taken_as_resolved": "26%"}, "refractive index": {"bar": "missed, with an error in a change of 4.1% among films, against a bar of 3.5% and 19% for predicting no change", "least_change_taken_as_resolved": "7%"}, "dielectric constant κ": {"bar": "missed, with an error in a change of 37% (45% among films), against a bar of 15% and 90% for predicting no change", "least_change_taken_as_resolved": "57%"}, "Tauc gap": {"bar": "missed, with an error in a change of 23%, against a bar of 9% and 39% for predicting no change", "least_change_taken_as_resolved": "26%"}, "mean bond length": {"bar": "missed, with an error in a change of 2.7% among films, against a bar of 2% and 22% for predicting no change", "least_change_taken_as_resolved": "4%"}, "mean coordination number": {"bar": "missed, with an error in a change of 13% (15% among films), against a bar of 10% and 69% for predicting no change", "least_change_taken_as_resolved": "17%"}}}, "atoms_in_the_cell": {"Hf": 25, "Nb": 8, "O": 70}, "density_g_per_cm3": 8.379, "youngs_modulus_gpa": 126.278, "mean_coordination": 6.424, "mean_bond_length_angstrom": 2.085, "formation_energy_ev_per_atom": -3.49, "bulk_modulus_gpa": 114.891, "shear_modulus_gpa": 47.948, "failures": [], "structure_from_the_learned_potential": {"cubic_cell_side_angstrom": 10.823, "positions_angstrom": {"Hf": [[8.843, 4.33, 5.96], [2.906, 1.703, 7.612], [9.375, 9.203, 10.02], [3.987, 9.949, 9.878], [0.722, 5.366, 3.121], [9.372, 7.818, 2.656], [6.694, 9.586, 4.41], [3.016, 6.911, 7.744], [7.378, 0.494, 7.836], [5.696, 6.874, 9.962], [4.836, 2.863, 9.843], [5.545, 1.957, 5.396], [8.549, 5.624, 9.257], [0.311, 7.057, 6.032], [0.936, 9.952, 7.2], [4.275, 10.809, 2.706], [3.177, 4.629, 5.29], [2.924, 8.167, 4.287], [5.957, 4.52, 7.387], [9.804, 10.332, 4.803], [0.799, 1.076, 10.014], [8.116, 7.914, 7.032], [7.988, 5.012, 1.549], [4.664, 9.755, 6.693], [6.802, 10.067, 0.845]], "Nb": [[2.884, 6.562, 0.913], [8.239, 2.131, 10.783], [8.035, 1.848, 3.201], [2.543, 3.034, 1.948], [0.388, 2.463, 5.021], [1.312, 4.769, 9.414], [1.044, 9.485, 1.316], [6.129, 5.56, 3.938]], "O": [[10.613, 6.984, 4.044], [9.834, 2.072, 9.917], [10.369, 4.955, 9.772], [6.332, 4.338, 2.509], [9.818, 5.776, 1.998], [5.486, 4.805, 9.372], [9.828, 1.522, 3.904], [0.014, 8.07, 0.711], [8.464, 8.545, 4.425], [4.231, 5.554, 6.827], [5.79, 8.819, 10.521], [8.797, 0.274, 6.39], [2.61, 9.654, 2.688], [4.294, 8.015, 8.813], [9.368, 6.236, 6.657], [6.656, 2.058, 9.606], [3.96, 0.943, 6.073], [8.027, 9.413, 8.293], [5.529, 10.498, 8.389], [1.056, 1.099, 7.963], [10.01, 2.748, 6.391], [1.406, 5.376, 7.638], [4.357, 3.156, 7.831], [1.369, 8.879, 5.259], [8.074, 0.117, 10.097], [2.085, 7.032, 2.621], [2.772, 8.315, 0.335], [8.385, 8.859, 1.092], [7.765, 3.132, 4.527], [6.669, 2.488, 6.927], [9.306, 7.457, 9.021], [6.342, 0.092, 5.989], [8.055, 4.302, 7.835], [6.879, 6.607, 8.221], [6.992, 5.425, 5.668], [5.051, 3.896, 4.988], [7.471, 6.384, 0.075], [10.571, 10.68, 0.587], [1.624, 4.975, 0.981], [5.96, 9.409, 2.549], [0.692, 0.545, 5.495], [2.138, 10.528, 10.765], [3.661, 8.08, 6.224], [2.057, 6.3, 5.171], [7.275, 1.192, 1.423], [4.47, 9.669, 4.505], [1.303, 7.938, 7.667], [10.589, 4.6, 4.875], [4.643, 6.597, 4.021], [5.978, 1.179, 3.61], [2.844, 4.573, 3.293], [3.991, 3.329, 0.749], [7.965, 4.03, 10.56], [3.705, 1.235, 9.436], [4.781, 0.07, 0.756], [2.126, 3.019, 5.91], [2.929, 10.206, 7.834], [6.393, 8.447, 6.119], [4.689, 6.334, 0.877], [10.641, 9.457, 2.945], [8.788, 3.023, 1.819], [2.771, 6.038, 9.733], [1.853, 3.037, 9.243], [3.301, 1.707, 3.029], [10.026, 8.82, 6.412], [7.522, 6.536, 3.021], [8.152, 10.76, 3.582], [0.847, 3.223, 3.234], [1.392, 2.145, 0.858], [0.005, 10.033, 8.993]]}}, "structure_relaxed_by_dft": {"cubic_cell_side_angstrom": 10.782, "positions_angstrom": {"Hf": [[8.699, 4.199, 5.949], [2.924, 1.743, 7.57], [9.391, 9.136, 9.953], [4.018, 9.919, 9.866], [0.652, 5.37, 3.114], [9.205, 7.743, 2.795], [6.651, 9.629, 4.419], [2.996, 6.907, 7.759], [7.341, 0.48, 7.831], [5.657, 6.85, 9.947], [4.877, 2.818, 9.824], [5.583, 1.976, 5.304], [8.513, 5.618, 9.217], [0.275, 7.034, 6.126], [0.944, 9.968, 7.19], [4.272, 10.737, 2.678], [3.162, 4.675, 5.177], [2.837, 8.167, 4.264], [5.899, 4.544, 7.393], [9.828, 10.246, 4.786], [0.881, 1.094, 9.989], [8.063, 7.885, 6.947], [7.949, 4.975, 1.532], [4.621, 9.717, 6.677], [6.858, 9.968, 0.896]], "Nb": [[2.94, 6.517, 0.977], [8.248, 2.103, 10.724], [8.081, 1.75, 3.156], [2.621, 3.044, 1.958], [0.394, 2.486, 5.042], [1.285, 4.803, 9.492], [1.035, 9.391, 1.287], [6.018, 5.534, 3.894]], "O": [[10.464, 6.895, 4.129], [9.851, 2.064, 9.897], [10.286, 4.926, 9.825], [6.314, 4.29, 2.501], [9.751, 5.831, 1.972], [5.455, 4.791, 9.381], [9.853, 1.489, 3.867], [0.194, 8.059, 0.36], [8.375, 8.474, 4.562], [4.14, 5.517, 6.781], [5.832, 8.785, 10.486], [8.73, 0.258, 6.263], [2.591, 9.634, 2.689], [4.311, 8.051, 8.736], [9.281, 6.149, 6.59], [6.7, 2.007, 9.478], [3.97, 1.005, 6.03], [7.978, 9.385, 8.23], [5.491, 10.514, 8.375], [1.074, 1.162, 7.927], [9.997, 2.739, 6.452], [1.327, 5.473, 7.688], [4.369, 3.162, 7.857], [1.267, 8.864, 5.228], [8.08, 0.075, 10.097], [1.932, 7.09, 2.577], [3.019, 8.266, 0.401], [8.436, 8.73, 1.069], [7.634, 2.947, 4.519], [6.658, 2.583, 6.846], [9.276, 7.426, 8.889], [6.293, 0.128, 6.018], [7.985, 4.3, 7.84], [6.811, 6.583, 8.176], [6.906, 5.374, 5.596], [4.983, 3.877, 4.864], [7.438, 6.354, 0.065], [10.569, 10.663, 0.634], [1.588, 4.976, 0.904], [5.936, 9.301, 2.558], [0.714, 0.56, 5.477], [2.148, 10.416, 10.701], [3.554, 8.059, 6.19], [1.909, 6.237, 5.08], [7.281, 1.175, 1.406], [4.428, 9.642, 4.499], [1.324, 7.983, 7.677], [10.283, 4.423, 4.675], [4.495, 6.552, 4.039], [6.034, 0.978, 3.611], [2.865, 4.694, 3.124], [4.041, 3.357, 0.752], [7.875, 3.986, 10.528], [3.634, 1.27, 9.445], [4.844, 0.097, 0.752], [2.121, 3.093, 5.898], [2.925, 10.222, 7.805], [6.297, 8.449, 6.104], [4.75, 6.266, 0.955], [10.577, 9.285, 2.894], [8.792, 3.018, 1.828], [2.823, 6.062, 9.746], [1.835, 3.09, 9.231], [3.438, 1.743, 3.036], [9.977, 8.788, 6.453], [7.418, 6.519, 3.004], [8.223, 10.59, 3.429], [0.973, 3.241, 3.285], [1.466, 2.119, 0.894], [10.774, 10.09, 8.952]]}}, "run_times": ["melt and quench on the learned potential PET-MAD-S 1.6 (with VASP's single points, to correct its pressure), 6 runs (96 to 103 atoms): 5,069 to 9,821 s each on 4 vCPUs (AMD EPYC).", "r²SCAN+rVV10 relaxation in VASP, 6 runs (96 to 103 atoms): 296 to 638 s each on 16 vCPUs (AMD EPYC, Intel Xeon).", "r²SCAN response to a field in VASP, 4 runs (96 to 103 atoms): 1,097 to 3,653 s each on 16 vCPUs (AMD EPYC, Intel Xeon).", "r²SCAN+rVV10 force constants in VASP, 4 runs (96 to 103 atoms): 542 to 704 s each on 16 vCPUs (AMD EPYC, Intel Xeon).", "r²SCAN+rVV10 elastic constants in VASP, 6 runs (96 to 103 atoms): 696 to 3,029 s each on 16 vCPUs (AMD EPYC, Intel Xeon).", "HSE06 levels in VASP, 4 runs (96 to 103 atoms): 191 to 381 s each on 16 vCPUs (AMD EPYC, Intel Xeon).", "r²SCAN optical spectrum in VASP, 4 runs (96 to 103 atoms): 609 to 1,246 s each on 16 vCPUs (AMD EPYC, Intel Xeon)."]}